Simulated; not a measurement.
{"material": "ZnS₀.₉₃₇₅Te₀.₀₆₂₅/Ge on AlAs₀.₂₅P₀.₇₅(110)", "family": "junctions between semiconductors of different families", "design": {"substrate": "AlAs0.25P0.75", "face": "110", "first": "ZnS0.9375Te0.0625", "second": "Ge"}, "junction": "ZnS₀.₉₃₇₅Te₀.₀₆₂₅/Ge on AlAs₀.₂₅P₀.₇₅(110)", "substrate": "AlAs0.25P0.75", "face": "110", "method": "VASP. Each layer is strained to the substrate's lattice and relaxed in r²SCAN+rVV10. Its band edges are HSE06's, plus the shift that spin–orbit coupling gives the valence edge in r²SCAN. A superlattice of the two, relaxed in r²SCAN, lines them up. An alloy's conduction edge is the centre of its lowest unfolded valley. Its valence edge comes from the centre of its cell's three top levels, split again by the standard three-band formula, with its parents' calculated splitting under this strain and the cell's own strength of spin–orbit coupling.", "check_against_measurements": {"summary": "Against 14 measured junctions between families, the barrier for holes missed by 0.38 eV on average and by up to 0.75. Ten have germanium or its tin alloy as one side, six of them from one laboratory, and all ten steps came out too large in size. Only two join a III–V to a II–VI, and both came out about 0.2 eV too small. The other two, with silicon and copper chloride, came out 0.6 eV too small, and silicon-rich layers were left out of these rules after that was seen. Ten were measured on (001), where the offset depends on the interface's make-up, and all were calculated on (110). Barriers for electrons missed by 0.34 on average, their changes were no better than predicting none, and the gaps weren't scored.", "properties": {"barrier for holes": {"bar": "missed, with values 0.38 eV off on average against a bar of 0.34, though its error in a change is 0.17 where predicting no change has 0.49", "least_change_taken_as_resolved": "0.65 eV"}}, "failed": {"barrier for electrons": "an error in a change of 0.34 eV, against a bar of 0.17 and 0.33 for predicting no change"}}, "limits": "The atoms are at rest and the interfaces abrupt. Each layer is taken as coherent and uniform, whether or not it could be grown so. This method's gaps are mostly too small, by up to about 0.3 eV in cubic III–V compounds, 0.5 in cubic II–VI ones and 0.9 in ZnO, so it can close a narrow gap that is really open. Real interfaces between families mix and dope each other, which is left out. Against the centre of the top levels in cells of 256 atoms, in r²SCAN without spin–orbit coupling, an alloy's valence edge was mostly within 0.04 eV, but up to 0.12 too low in alloys of very unlike anions, whose highest, partly localised level lay up to 0.18 above it. The small cell also mixes the valleys, so the conduction edge can lie 0.3 eV above the cell's lowest level, and is then uncertain by about 0.1.", "definition": "A barrier is the step in energy that a carrier meets in passing from the first layer into the second, as the mean of the superlattice's two interfaces. For electrons it is the second layer's conduction edge less the first's, and for holes the first layer's valence edge less the second's.", "barriers_eV": {"HSE06": {"electrons": -0.246, "holes": -1.914}, "HSE06 with spin–orbit coupling": {"electrons": -0.246, "holes": -1.918}}, "alignment_as_calculated": "of type I, with both carriers in the second layer, though its smaller barrier is near enough to zero for the method's error to change the type", "first_layer": {"material": "ZnS0.9375Te0.0625", "cell": "one special quasirandom structure of 32 atoms", "unstrained_a_by_Vegards_law_A": 5.416, "mean_strain_in_plane_percent": 1.81, "strain_along_growth_axis_percent": -1.24, "mean_tensile_stress_in_plane_GPa": 2.6, "mean_bond_lengths_A": {"Zn–S": 2.352, "Zn–Te": 2.561}, "band_gap_eV": {"HSE06": 2.733, "HSE06 with spin–orbit coupling": 2.658}, "HSE06_valleys_above_conduction_edge_eV": {"Γ": [0.0], "L": [1.1, 1.1, 1.35, 1.35], "X": [1.14, 1.14, 1.14], "Δ": [1.28, 1.28, 1.27]}, "splitting_of_top_two_valence_bands_from_its_parents_under_this_strain_eV": 0.131, "small_cells_own_highest_level_above_the_valence_edge_eV": 0.072, "structure_before_relaxing": {"cell_A": [[7.798, 0.0, 0.0], [0.0, 11.028, 0.0], [0.0, 0.0, 7.577]], "symbols": ["Zn", "S", "Zn", "S", "Zn", "S", "Zn", "S", "Zn", "S", "Zn", "S", "Zn", "S", "Zn", "S", "Zn", "S", "Zn", "S", "Zn", "S", "Zn", "S", "Zn", "S", "Zn", "S", "Zn", "S", "Zn", "Te"], "positions_A": [[0.0, 0.0, 0.947], [0.0, 1.378, 2.842], [1.949, 2.757, 2.842], [1.949, 4.136, 0.947], [0.0, 0.0, 4.736], [0.0, 1.378, 6.63], [1.949, 2.757, 6.63], [1.949, 4.136, 4.736], [0.0, 5.514, 0.947], [0.0, 6.892, 2.842], [1.949, 8.271, 2.842], [1.949, 9.65, 0.947], [0.0, 5.514, 4.736], [0.0, 6.892, 6.63], [1.949, 8.271, 6.63], [1.949, 9.65, 4.736], [3.899, 0.0, 0.947], [3.899, 1.378, 2.842], [5.848, 2.757, 2.842], [5.848, 4.136, 0.947], [3.899, 0.0, 4.736], [3.899, 1.378, 6.63], [5.848, 2.757, 6.63], [5.848, 4.136, 4.736], [3.899, 5.514, 0.947], [3.899, 6.892, 2.842], [5.848, 8.271, 2.842], [5.848, 9.65, 0.947], [3.899, 5.514, 4.736], [3.899, 6.892, 6.63], [5.848, 8.271, 6.63], [5.848, 9.65, 4.736]]}, "structure_after_relaxing": {"cell_A": [[7.798, 0.0, 0.0], [0.0, 11.028, 0.0], [0.0, 0.0, 7.564]], "symbols": ["Zn", "S", "Zn", "S", "Zn", "S", "Zn", "S", "Zn", "S", "Zn", "S", "Zn", "S", "Zn", "S", "Zn", "S", "Zn", "S", "Zn", "S", "Zn", "S", "Zn", "S", "Zn", "S", "Zn", "S", "Zn", "Te"], "positions_A": [[0.005, -0.02, 0.946], [0.026, 1.438, 2.803], [1.949, 2.786, 2.818], [1.949, 4.158, 0.946], [0.151, 0.127, 4.728], [0.026, 1.438, 6.652], [1.949, 2.786, 6.637], [1.95, 4.152, 4.728], [0.015, 5.464, 0.946], [0.026, 6.86, 2.817], [1.95, 8.253, 2.832], [1.95, 9.657, 0.946], [-0.002, 5.49, 4.728], [0.026, 6.86, 6.638], [1.949, 8.253, 6.623], [1.949, 9.66, 4.728], [3.894, -0.02, 0.946], [3.873, 1.438, 2.803], [5.848, 2.747, 2.836], [5.848, 4.146, 0.946], [3.748, 0.127, 4.728], [3.873, 1.438, 6.652], [5.848, 2.748, 6.619], [5.848, 4.144, 4.728], [3.884, 5.464, 0.946], [3.873, 6.86, 2.817], [5.848, 8.125, 2.699], [5.848, 9.662, 0.945], [3.901, 5.49, 4.728], [3.873, 6.86, 6.638], [5.848, 8.125, 6.756], [5.848, 9.676, 4.728]]}}, "second_layer": {"material": "Ge", "cell": "four atoms", "unstrained_a_by_Vegards_law_A": 5.65, "mean_strain_in_plane_percent": -2.41, "strain_along_growth_axis_percent": 1.26, "mean_tensile_stress_in_plane_GPa": -4.6, "mean_bond_lengths_A": {"Ge–Ge": 2.418}, "band_gap_eV": {"HSE06": 0.572, "HSE06 with spin–orbit coupling": 0.493}, "HSE06_valleys_above_conduction_edge_eV": {"L": [0.46, 0.46, -0.0, -0.0], "Δ": [0.36, 0.36, 0.07], "X": [0.55, 0.55, 0.08], "Γ": [0.49]}, "r2SCAN_splitting_of_top_two_valence_bands_eV": 0.141, "structure_before_relaxing": {"cell_A": [[3.899, 0.0, 0.0], [0.0, 5.514, 0.0], [0.0, 0.0, 4.054]], "symbols": ["Ge", "Ge", "Ge", "Ge"], "positions_A": [[0.0, 0.0, 1.014], [0.0, 1.378, 3.04], [1.949, 2.757, 3.04], [1.949, 4.136, 1.014]]}, "structure_after_relaxing": {"cell_A": [[3.899, 0.0, 0.0], [0.0, 5.514, 0.0], [0.0, 0.0, 4.046]], "symbols": ["Ge", "Ge", "Ge", "Ge"], "positions_A": [[0.0, 0.015, 1.011], [-0.0, 1.364, 3.034], [1.949, 2.772, 3.034], [1.949, 4.121, 1.011]]}}, "superlattice_before_relaxing": {"cell_A": [[7.798, 0.0, 0.0], [0.0, 11.028, 0.0], [0.0, 0.0, 31.31]], "symbols": ["Zn", "S", "Zn", "S", "Zn", "S", "Zn", "S", "Zn", "S", "Zn", "S", "Zn", "S", "Zn", "S", "Zn", "S", "Zn", "S", "Zn", "S", "Zn", "S", "Zn", "S", "Zn", "S", "Zn", "S", "Zn", "Te", "Zn", "S", "Zn", "S", "Zn", "S", "Zn", "S", "Zn", "S", "Zn", "S", "Zn", "S", "Zn", "S", "Zn", "S", "Zn", "S", "Zn", "S", "Zn", "S", "Zn", "S", "Zn", "S", "Zn", "S", "Zn", "Te", "Ge", "Ge", "Ge", "Ge", "Ge", "Ge", "Ge", "Ge", "Ge", "Ge", "Ge", "Ge", "Ge", "Ge", "Ge", "Ge", "Ge", "Ge", "Ge", "Ge", "Ge", "Ge", "Ge", "Ge", "Ge", "Ge", "Ge", "Ge", "Ge", "Ge", "Ge", "Ge", "Ge", "Ge", "Ge", "Ge", "Ge", "Ge", "Ge", "Ge", "Ge", "Ge", "Ge", "Ge", "Ge", "Ge", "Ge", "Ge", "Ge", "Ge", "Ge", "Ge", "Ge", "Ge", "Ge", "Ge", "Ge", "Ge", "Ge", "Ge", "Ge", "Ge", "Ge", "Ge"], "positions_A": [[0.005, 11.008, 0.946], [0.026, 1.438, 2.803], [1.949, 2.786, 2.818], [1.949, 4.158, 0.946], [0.151, 0.127, 4.728], [0.026, 1.438, 6.652], [1.949, 2.786, 6.637], [1.95, 4.152, 4.728], [0.015, 5.464, 0.946], [0.026, 6.86, 2.817], [1.95, 8.253, 2.832], [1.95, 9.657, 0.946], [7.796, 5.49, 4.728], [0.026, 6.86, 6.638], [1.949, 8.253, 6.623], [1.949, 9.66, 4.728], [3.894, 11.008, 0.946], [3.873, 1.438, 2.803], [5.848, 2.747, 2.836], [5.848, 4.146, 0.946], [3.748, 0.127, 4.728], [3.873, 1.438, 6.652], [5.848, 2.748, 6.619], [5.848, 4.144, 4.728], [3.884, 5.464, 0.946], [3.873, 6.86, 2.817], [5.848, 8.125, 2.699], [5.848, 9.662, 0.945], [3.901, 5.49, 4.728], [3.873, 6.86, 6.638], [5.848, 8.125, 6.756], [5.848, 9.676, 4.728], [0.005, 11.008, 8.51], [0.026, 1.438, 10.368], [1.949, 2.786, 10.383], [1.949, 4.158, 8.51], [0.151, 0.127, 12.292], [0.026, 1.438, 14.216], [1.949, 2.786, 14.201], [1.95, 4.152, 12.292], [0.015, 5.464, 8.51], [0.026, 6.86, 10.381], [1.95, 8.253, 10.396], [1.95, 9.657, 8.51], [7.796, 5.49, 12.292], [0.026, 6.86, 14.202], [1.949, 8.253, 14.187], [1.949, 9.66, 12.292], [3.894, 11.008, 8.51], [3.873, 1.438, 10.368], [5.848, 2.747, 10.4], [5.848, 4.146, 8.51], [3.748, 0.127, 12.292], [3.873, 1.438, 14.216], [5.848, 2.748, 14.183], [5.848, 4.144, 12.292], [3.884, 5.464, 8.51], [3.873, 6.86, 10.381], [5.848, 8.125, 10.263], [5.848, 9.662, 8.51], [3.901, 5.49, 12.292], [3.873, 6.86, 14.202], [5.848, 8.125, 14.32], [5.848, 9.676, 12.292], [0.0, 0.015, 16.14], [0.0, 1.364, 18.162], [1.949, 2.772, 18.162], [1.949, 4.121, 16.14], [0.0, 0.015, 20.185], [0.0, 1.364, 22.208], [1.949, 2.772, 22.208], [1.949, 4.121, 20.185], [0.0, 0.015, 24.231], [0.0, 1.364, 26.253], [1.949, 2.772, 26.253], [1.949, 4.121, 24.231], [0.0, 0.015, 28.276], [0.0, 1.364, 30.299], [1.949, 2.772, 30.299], [1.949, 4.121, 28.276], [0.0, 5.529, 16.14], [0.0, 6.878, 18.162], [1.949, 8.286, 18.162], [1.949, 9.635, 16.14], [0.0, 5.529, 20.185], [0.0, 6.878, 22.208], [1.949, 8.286, 22.208], [1.949, 9.635, 20.185], [0.0, 5.529, 24.231], [0.0, 6.878, 26.253], [1.949, 8.286, 26.253], [1.949, 9.635, 24.231], [0.0, 5.529, 28.276], [0.0, 6.878, 30.299], [1.949, 8.286, 30.299], [1.949, 9.635, 28.276], [3.899, 0.015, 16.14], [3.899, 1.364, 18.162], [5.848, 2.772, 18.162], [5.848, 4.121, 16.14], [3.899, 0.015, 20.185], [3.899, 1.364, 22.208], [5.848, 2.772, 22.208], [5.848, 4.121, 20.185], [3.899, 0.015, 24.231], [3.899, 1.364, 26.253], [5.848, 2.772, 26.253], [5.848, 4.121, 24.231], [3.899, 0.015, 28.276], [3.899, 1.364, 30.299], [5.848, 2.772, 30.299], [5.848, 4.121, 28.276], [3.899, 5.529, 16.14], [3.899, 6.878, 18.162], [5.848, 8.286, 18.162], [5.848, 9.635, 16.14], [3.899, 5.529, 20.185], [3.899, 6.878, 22.208], [5.848, 8.286, 22.208], [5.848, 9.635, 20.185], [3.899, 5.529, 24.231], [3.899, 6.878, 26.253], [5.848, 8.286, 26.253], [5.848, 9.635, 24.231], [3.899, 5.529, 28.276], [3.899, 6.878, 30.299], [5.848, 8.286, 30.299], [5.848, 9.635, 28.276]]}, "superlattice_after_relaxing": {"cell_A": [[7.798, 0.0, 0.0], [0.0, 11.028, 0.0], [0.0, 0.0, 31.31]], "symbols": ["Zn", "S", "Zn", "S", "Zn", "S", "Zn", "S", "Zn", "S", "Zn", "S", "Zn", "S", "Zn", "S", "Zn", "S", "Zn", "S", "Zn", "S", "Zn", "S", "Zn", "S", "Zn", "S", "Zn", "S", "Zn", "Te", "Zn", "S", "Zn", "S", "Zn", "S", "Zn", "S", "Zn", "S", "Zn", "S", "Zn", "S", "Zn", "S", "Zn", "S", "Zn", "S", "Zn", "S", "Zn", "S", "Zn", "S", "Zn", "S", "Zn", "S", "Zn", "Te", "Ge", "Ge", "Ge", "Ge", "Ge", "Ge", "Ge", "Ge", "Ge", "Ge", "Ge", "Ge", "Ge", "Ge", "Ge", "Ge", "Ge", "Ge", "Ge", "Ge", "Ge", "Ge", "Ge", "Ge", "Ge", "Ge", "Ge", "Ge", "Ge", "Ge", "Ge", "Ge", "Ge", "Ge", "Ge", "Ge", "Ge", "Ge", "Ge", "Ge", "Ge", "Ge", "Ge", "Ge", "Ge", "Ge", "Ge", "Ge", "Ge", "Ge", "Ge", "Ge", "Ge", "Ge", "Ge", "Ge", "Ge", "Ge", "Ge", "Ge", "Ge", "Ge", "Ge", "Ge"], "positions_A": [[0.002, 10.924, 0.932], [0.029, 1.282, 2.85], [1.949, 2.616, 2.808], [1.95, 4.027, 0.928], [0.15, -0.046, 4.748], [0.022, 1.275, 6.66], [1.949, 2.617, 6.623], [1.95, 3.985, 4.716], [0.003, 5.393, 0.893], [0.033, 6.677, 2.852], [1.95, 8.059, 2.842], [1.95, 9.529, 0.99], [7.798, 5.319, 4.75], [0.027, 6.701, 6.645], [1.949, 8.093, 6.613], [1.949, 9.493, 4.718], [3.897, 10.924, 0.932], [3.87, 1.282, 2.85], [5.848, 2.562, 2.852], [5.848, 4.012, 0.974], [3.749, -0.046, 4.748], [3.877, 1.275, 6.66], [5.848, 2.586, 6.607], [5.849, 3.983, 4.722], [3.896, 5.393, 0.893], [3.866, 6.677, 2.852], [5.848, 7.909, 2.653], [5.848, 9.514, 0.925], [3.899, 5.319, 4.75], [3.872, 6.701, 6.645], [5.848, 7.966, 6.714], [5.848, 9.504, 4.667], [0.002, 10.847, 8.509], [0.022, 1.273, 10.368], [1.949, 2.614, 10.351], [1.949, 3.994, 8.488], [0.147, -0.064, 12.277], [0.027, 1.326, 14.175], [1.949, 2.73, 14.232], [1.949, 3.986, 12.241], [0.012, 5.301, 8.508], [0.027, 6.699, 10.379], [1.949, 8.087, 10.354], [1.949, 9.502, 8.485], [7.798, 5.307, 12.275], [0.028, 6.734, 14.178], [1.95, 8.186, 14.197], [1.949, 9.494, 12.227], [3.897, 10.847, 8.509], [3.877, 1.273, 10.368], [5.848, 2.585, 10.367], [5.848, 3.986, 8.488], [3.752, -0.064, 12.277], [3.872, 1.326, 14.175], [5.849, 2.685, 14.199], [5.848, 3.986, 12.234], [3.887, 5.301, 8.508], [3.872, 6.699, 10.379], [5.848, 7.962, 10.243], [5.848, 9.496, 8.481], [3.899, 5.307, 12.275], [3.871, 6.734, 14.178], [5.849, 8.022, 14.393], [5.848, 9.496, 12.284], [0.001, 0.074, 16.19], [-0.005, 1.549, 18.148], [1.95, 2.953, 18.201], [1.949, 4.173, 16.117], [-0.0, 0.197, 20.179], [0.002, 1.552, 22.199], [1.949, 2.959, 22.237], [1.949, 4.3, 20.215], [-0.0, 0.197, 24.218], [0.001, 1.543, 26.237], [1.95, 2.95, 26.273], [1.95, 4.305, 24.255], [0.001, 0.213, 28.263], [-0.004, 1.397, 30.378], [1.949, 2.802, 30.226], [1.949, 4.306, 28.297], [0.005, 5.576, 16.233], [-0.006, 7.09, 18.154], [1.95, 8.497, 18.174], [1.949, 9.688, 16.056], [0.001, 5.712, 20.17], [0.001, 7.058, 22.198], [1.949, 8.468, 22.23], [1.95, 9.817, 20.21], [0.001, 5.71, 24.219], [0.001, 7.054, 26.238], [1.95, 8.464, 26.279], [1.949, 9.817, 24.253], [0.004, 5.724, 28.265], [-0.006, 6.926, 30.369], [1.95, 8.335, 30.249], [1.95, 9.826, 28.305], [3.898, 0.074, 16.19], [3.904, 1.549, 18.148], [5.848, 2.969, 18.181], [5.848, 4.171, 16.074], [3.899, 0.197, 20.179], [3.897, 1.552, 22.199], [5.848, 2.957, 22.231], [5.848, 4.302, 20.208], [3.899, 0.197, 24.218], [3.898, 1.543, 26.237], [5.848, 2.951, 26.279], [5.848, 4.304, 24.254], [3.898, 0.213, 28.263], [3.903, 1.397, 30.378], [5.848, 2.816, 30.244], [5.848, 4.313, 28.305], [3.894, 5.576, 16.233], [3.905, 7.09, 18.154], [5.848, 8.514, 18.228], [5.849, 9.675, 16.108], [3.898, 5.712, 20.17], [3.898, 7.059, 22.198], [5.848, 8.462, 22.249], [5.848, 9.823, 20.251], [3.898, 5.71, 24.219], [3.898, 7.054, 26.238], [5.848, 8.46, 26.271], [5.848, 9.818, 24.258], [3.895, 5.724, 28.265], [3.905, 6.926, 30.369], [5.849, 8.343, 30.201], [5.848, 9.833, 28.277]]}, "run_times": ["r²SCAN+rVV10 relaxation of a strained layer in VASP, 2 runs (4 to 32 atoms): 135 to 1,878 s each on 16 vCPUs (AMD EPYC, Intel Xeon).", "r²SCAN and HSE06 levels of a strained layer in VASP, 2 runs (4 to 32 atoms): 192 to 3,299 s each on 16 vCPUs (AMD EPYC).", "r²SCAN levels of a strained layer, without and with spin–orbit coupling, in VASP, 2 runs (4 to 32 atoms): 44 to 1,367 s each on 16 vCPUs (AMD EPYC).", "r²SCAN relaxation of the superlattice in VASP, 2 runs (128 atoms): 2,319 to 4,438 s each on 60 vCPUs (AMD EPYC)."]}